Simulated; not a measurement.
{"material": "HfO2 with Lu on 6.25% of the cation sites and compensating vacancies on 1.56% of the O sites, stress-free", "wanted": "its permittivity, stiffness and piezoelectric constants", "series": ["HfO2 with 2 X on cation sites and 1 anion vacancy, in a cell of 32 formula units, stress-free: the element X changes", "Fluorite oxides with 2 Lu on cation sites and 1 anion vacancy, in a cell of 32 formula units, stress-free: the host changes", "HfO2 with 2n Lu on cation sites and n anion vacancies, in a cell of 32 formula units, stress-free: the number n changes"], "method": "Plane-wave PAW DFT in our DFT code, at 0 K, in a neutral periodic cell of 32 formula units, Hf30Lu2O63, with a smooth cutoff centred at 570 eV (510 in HSE06). Structures were searched with the learned potential PET-MAD, and relaxed on the forces of r²SCAN+rVV10. The cations are in one fixed quasi-random arrangement. Vacancies and guest anions are on the lowest sites that a search of each stress-free phase found. The search for the tetragonal phase leans against forms in which Hf and Zr lose their eighth bond, so such a form can lie lower. The cell's edges are relaxed and its angles held, but for the monoclinic one. Values in r²SCAN, PBEsol, LDA and HSE06 are each relaxed again in that functional, on its own lattice. Gaps are between the last filled and the first empty level on four k-points that include Γ, after a search for lower electronic states. Optical permittivities and Born charges are by perturbation theory, on k-points that our DFT code refines. The ions' harmonic response, the stiffness and the Berry phases are by finite differences on the k-point (¼, ¼, ¼), and in HSE06 on those four points.", "definitions": "Permittivities are relative and at fixed strain, stiffnesses are at fixed field, and piezoelectric constants are the proper ones. All are those of one domain, with no part from moving walls, hopping defects or a change of phase. Axes 1, 2 and 3 are x, y and z, which lie along or near each cell's a, b and c. In the polar phase a is the long axis, and c points along the polarisation as counted from the fluorite structure. The tetragonal phase has a cell like the fluorite's, and its fourfold axis is that of its largest shift, which is usually a. d33f is along c, with the plane across it clamped. A mean is a third of the trace. The effective polar frequency is that at which one vibration with all the Born charges' strength would give the ions' part of the permittivity. The shifts are means along axis 3, for a field or a strain along it, and linearity is tested only there. Coordinations are Hoppe's effective ones.", "known_errors": ["Mean errors of r²SCAN+rVV10 against measurements at room temperature, with marks that were set beforehand: monoclinic and polar fluorites' static permittivity, 17% on 4 values (mark 25%); bulk yttria-stabilised zirconia's static permittivity, 21% on 4 values (mark 20%) and 44% on 1 change with doping, which misses; doped tetragonal and cubic films' static permittivity, 41% on 6 values (mark 25%), which misses; yttria-stabilised zirconia's optical permittivity, 9% on 1 value (mark 10%).", "For HfO2 and its alloys alone, the sizes were off by these amounts: static permittivity −31 to +145% (8 values).", "For ZrO2 and its alloys alone, the sizes were off by these amounts: static permittivity −11 to +27% (6 values); optical permittivity +9% (1 value).", "Laboratories differ by up to about half on these permittivities. Stiffnesses, piezoelectric constants, strained films and uncompensated vacancies weren't checked against measurements.", "Against denser k-meshes, in one or two doped cells, the semilocal permittivities, stiffnesses and e33 moved by 0.2% at most, and the shears' e by under 2%, but the one k-point splits tetragonal HfO2's two equal principal values by up to 6%.", "In 16 polar cells VASP, along our DFT code's patterns of shifts, differed on average by 2.9% in the ions' part of ε33, 3.7% in e33 and 0.6% in C33.", "In 3 doped hafnias, the standard deviation between two or three quasi-random arrangements was 0 to 2% in the monoclinic phase's mean static permittivity, 1 to 5% in the polar one's, 18 to 39% in the tetragonal one's and 7 to 43% in e33.", "In 5 doped zirconias, the standard deviation between two or three quasi-random arrangements was 0 to 1% in the monoclinic phase's mean static permittivity, 1 to 10% in the polar one's, 2 to 7% in the tetragonal one's and 3 to 32% in e33."], "doubts": ["Some of these results are doubtful; see the notes after them."], "phases": {"polar orthorhombic (Pca2₁)": {"mean_static_permittivity": {"r²SCAN+rVV10": 20.7, "r²SCAN": 21.4, "PBEsol": 22.0, "LDA": 20.9, "HSE06": 20.7}, "static_permittivity_11_22_33": {"r²SCAN+rVV10": [18.5, 22.1, 21.6], "r²SCAN": [19.0, 22.9, 22.3], "PBEsol": [19.7, 23.9, 22.6], "LDA": [18.7, 22.7, 21.3], "HSE06": [18.2, 21.9, 21.8]}, "mean_optical_permittivity": {"r²SCAN+rVV10": 4.67, "r²SCAN": 4.65, "PBEsol": 5.07, "LDA": 5.1, "HSE06": 4.36}, "e33_C_per_m2": {"r²SCAN+rVV10": -1.28, "r²SCAN": -1.15, "PBEsol": -1.21, "LDA": -1.34, "HSE06": -1.16}, "e31_C_per_m2": {"r²SCAN+rVV10": -1.32, "r²SCAN": -1.58, "PBEsol": -1.3, "LDA": -1.03, "HSE06": -1.6}, "e32_C_per_m2": {"r²SCAN+rVV10": -1.34, "r²SCAN": -1.34, "PBEsol": -1.29, "LDA": -1.26, "HSE06": -1.3}, "e15_C_per_m2": {"r²SCAN+rVV10": -0.18, "r²SCAN": -0.24, "PBEsol": -0.18, "LDA": -0.11, "HSE06": -0.26}, "e24_C_per_m2": {"r²SCAN+rVV10": 0.61, "r²SCAN": 0.6, "PBEsol": 0.65, "LDA": 0.69, "HSE06": 0.52}, "d33_pm_per_V": {"r²SCAN+rVV10": -2.0, "r²SCAN": -1.4, "PBEsol": -1.9, "LDA": -2.4, "HSE06": -1.5}, "d31_pm_per_V": {"r²SCAN+rVV10": -2.0, "r²SCAN": -3.1, "PBEsol": -2.1, "LDA": -0.9, "HSE06": -3.3}, "d32_pm_per_V": {"r²SCAN+rVV10": -1.9, "r²SCAN": -1.8, "PBEsol": -1.9, "LDA": -1.9, "HSE06": -1.6}, "d15_pm_per_V": {"r²SCAN+rVV10": -2.1, "r²SCAN": -2.9, "PBEsol": -2.2, "LDA": -1.2, "HSE06": -3.2}, "d24_pm_per_V": {"r²SCAN+rVV10": 6.6, "r²SCAN": 6.6, "PBEsol": 7.6, "LDA": 7.6, "HSE06": 5.6}, "d33f_pm_per_V": {"r²SCAN+rVV10": -3.21, "r²SCAN": -2.88, "PBEsol": -3.18, "LDA": -3.39, "HSE06": -2.86}, "C11_C22_C33_GPa": {"r²SCAN+rVV10": [394, 402, 398], "r²SCAN": [372, 400, 400], "PBEsol": [375, 383, 381], "LDA": [412, 403, 396], "HSE06": [365, 406, 405]}, "C23_C13_C12_GPa": {"r²SCAN+rVV10": [132, 120, 155], "r²SCAN": [131, 111, 145], "PBEsol": [129, 119, 150], "LDA": [138, 135, 169], "HSE06": [131, 107, 142]}, "C44_C55_C66_GPa": {"r²SCAN+rVV10": [92, 89, 127], "r²SCAN": [90, 83, 122], "PBEsol": [85, 83, 120], "LDA": [90, 91, 129], "HSE06": [92, 81, 121]}, "Hill_bulk_and_shear_moduli_GPa": {"r²SCAN+rVV10": [223, 112], "r²SCAN": [216, 109], "PBEsol": [215, 105], "LDA": [233, 111], "HSE06": [214, 110]}, "gap_eV": {"r²SCAN+rVV10": 3.81, "r²SCAN": 3.91, "PBEsol": 3.42, "LDA": 3.36, "HSE06": 5.03}, "lattice_constants_A": {"r²SCAN+rVV10": [5.238, 5.029, 5.067], "r²SCAN": [5.255, 5.041, 5.083], "PBEsol": [5.236, 5.028, 5.065], "LDA": [5.188, 4.987, 5.021], "HSE06": [5.253, 5.046, 5.086]}, "what_explains_them_in_r²SCAN+rVV10": {"volume_per_cation_site_A3": 33.37, "density_g_per_cm3": 10.438, "by_element": {"Lu": {"coordination": 6.3, "bond_A": 2.214, "bader_charge_e": 2.21, "mean_born_charge_e": 3.84, "shift_against_O_pm_per_MV_per_cm": 0.84, "shift_against_O_pm_per_percent_of_strain": -1.44}, "Hf": {"coordination": 6.7, "bond_A": 2.129, "bader_charge_e": 2.73, "mean_born_charge_e": 5.17, "shift_against_O_pm_per_MV_per_cm": 0.69, "shift_against_O_pm_per_percent_of_strain": -0.95}, "O": {"coordination": 3.4, "bond_A": 2.132, "bader_charge_e": -1.37, "mean_born_charge_e": -2.58}}, "largest_shear_stress_that_the_held_shape_leaves_GPa": 0.6, "anions'_mean_polar_shift_A": 0.273, "vacancies'_and_guest_anions'_sites": [{"what": "anion vacancy", "bonded_sites": ["Hf", "Hf", "Lu"], "nearest_dopant_A": 2.0}], "effective_polar_frequency_per_cm": 307, "ions'_part_of_the_permittivity_33": {"linear": 17.0, "between fields of ±1 MV/cm": 17.0}, "with_the_ions_clamped": {"e33_C_per_m2": 0.58, "C33_GPa": 446}, "ions'_part_of_e33_C_per_m2": {"linear": -1.86, "between strains of ±0.5%": -1.86}}, "second_code": {"method": "VASP 6.6.1, in r²SCAN+rVV10 at 600 eV on a shifted 2×2×2 k-mesh, from its own forces, stresses and Berry phases at our DFT code's structure, with the ions free only along our DFT code's patterns of shifts", "ions'_part_of_the_permittivity_33": {"our DFT code": 16.99, "VASP": 16.36}, "e33_C_per_m2": {"our DFT code": -1.28, "VASP": -1.32}, "C33_GPa": {"our DFT code": 398, "VASP": 402}}}, "tetragonal (P4₂/nmc)": {"mean_static_permittivity": {"r²SCAN+rVV10": 56.5, "r²SCAN": 37.2, "PBEsol": 60.1, "LDA": 43.0, "HSE06": 110.0}, "static_permittivity's_principal_values": {"r²SCAN+rVV10": [19.4, 71.3, 78.9], "r²SCAN": [20.1, 37.8, 53.6], "PBEsol": [20.7, 75.9, 83.6], "LDA": [20.8, 52.2, 56.0], "HSE06": [20.0, 81.8, 228.2]}, "mean_optical_permittivity": {"r²SCAN+rVV10": 4.72, "r²SCAN": 4.66, "PBEsol": 5.13, "LDA": 5.17, "HSE06": 4.42}, "Hill_bulk_and_shear_moduli_GPa": {"r²SCAN+rVV10": [205, 67]}, "gap_eV": {"r²SCAN+rVV10": 4.77, "r²SCAN": 4.92, "PBEsol": 4.25, "LDA": 4.15, "HSE06": 6.01}, "lattice_constants_A": {"r²SCAN+rVV10": [5.149, 5.059, 5.065], "r²SCAN": [5.181, 5.096, 5.075], "PBEsol": [5.143, 5.057, 5.062], "LDA": [5.08, 5.014, 5.02], "HSE06": [5.162, 5.072, 5.077]}, "share_of_Hf_and_Zr_with_eight_bonds_of_those_that_vacancies_allow": {"r²SCAN+rVV10": 0.99, "r²SCAN": 0.5, "PBEsol": 0.99, "LDA": 0.99, "HSE06": 0.99}, "what_explains_them_in_r²SCAN+rVV10": {"volume_per_cation_site_A3": 32.98, "density_g_per_cm3": 10.562, "by_element": {"Lu": {"coordination": 7.6, "bond_A": 2.28, "bader_charge_e": 2.24, "mean_born_charge_e": 3.93, "shift_against_O_pm_per_MV_per_cm": 3.02}, "Hf": {"coordination": 6.7, "bond_A": 2.142, "bader_charge_e": 2.74, "mean_born_charge_e": 5.25, "shift_against_O_pm_per_MV_per_cm": 3.35}, "O": {"coordination": 3.4, "bond_A": 2.149, "bader_charge_e": -1.37, "mean_born_charge_e": -2.63}}, "largest_shear_stress_that_the_held_shape_leaves_GPa": 0.6, "anions'_mean_tetragonal_shift_along_a_b_c_A": [0.22, 0.01, 0.04], "vacancies'_and_guest_anions'_sites": [{"what": "anion vacancy", "bonded_sites": ["Hf", "Hf", "Hf", "Hf"], "nearest_dopant_A": 4.0}], "effective_polar_frequency_per_cm": 172, "ions'_part_of_the_permittivity_33": {"linear": 73.0, "between fields of ±1 MV/cm": 83.0}}}, "monoclinic (P2₁/c)": {"mean_static_permittivity": {"r²SCAN+rVV10": 17.0, "r²SCAN": 17.4, "PBEsol": 17.9, "LDA": 17.1, "HSE06": 16.7}, "static_permittivity's_principal_values": {"r²SCAN+rVV10": [14.2, 17.7, 19.1], "r²SCAN": [14.5, 18.1, 19.5], "PBEsol": [14.9, 18.6, 20.2], "LDA": [14.2, 17.8, 19.4], "HSE06": [14.3, 17.3, 18.6]}, "mean_optical_permittivity": {"r²SCAN+rVV10": 4.52, "r²SCAN": 4.49, "PBEsol": 4.89, "LDA": 4.92, "HSE06": 4.21}, "Hill_bulk_and_shear_moduli_GPa": {"r²SCAN+rVV10": [192, 100]}, "gap_eV": {"r²SCAN+rVV10": 4.01, "r²SCAN": 4.09, "PBEsol": 3.59, "LDA": 3.53, "HSE06": 5.21}, "lattice_constants_A": {"r²SCAN+rVV10": [5.273, 5.108, 5.191], "r²SCAN": [5.303, 5.13, 5.192], "PBEsol": [5.282, 5.113, 5.186], "LDA": [5.227, 5.066, 5.149], "HSE06": [5.311, 5.143, 5.187]}, "what_explains_them_in_r²SCAN+rVV10": {"angles_deg": [90.0, 90.0, 99.3], "volume_per_cation_site_A3": 34.5, "density_g_per_cm3": 10.097, "by_element": {"Lu": {"coordination": 6.3, "bond_A": 2.199, "bader_charge_e": 2.2, "mean_born_charge_e": 3.78, "shift_against_O_pm_per_MV_per_cm": 0.44}, "Hf": {"coordination": 6.7, "bond_A": 2.124, "bader_charge_e": 2.72, "mean_born_charge_e": 5.11, "shift_against_O_pm_per_MV_per_cm": 0.5}, "O": {"coordination": 3.4, "bond_A": 2.129, "bader_charge_e": -1.36, "mean_born_charge_e": -2.55}}, "largest_shear_stress_that_the_held_shape_leaves_GPa": 0.4, "vacancies'_and_guest_anions'_sites": [{"what": "anion vacancy", "bonded_sites": ["Hf", "Hf", "Lu"], "nearest_dopant_A": 2.1}], "effective_polar_frequency_per_cm": 343, "ions'_part_of_the_permittivity_33": {"linear": 13.1, "between fields of ±1 MV/cm": 13.1}}}}, "changes": {"from": "HfO2, stress-free", "the polar phase's mean static permittivity": {"r²SCAN+rVV10": -0.2, "r²SCAN": -0.2, "PBEsol": -0.3, "LDA": -0.2, "HSE06": -0.1, "methods_agree_on_the_sign": "too close to tell"}, "the polar phase's e33, in C/m²": {"r²SCAN+rVV10": 0.12, "r²SCAN": 0.12, "PBEsol": 0.13, "LDA": 0.13, "HSE06": 0.14, "methods_agree_on_the_sign": "yes"}, "the polar phase's d33 with its plane clamped, in pm/V": {"r²SCAN+rVV10": 0.21, "r²SCAN": 0.22, "PBEsol": 0.24, "LDA": 0.25, "HSE06": 0.25, "methods_agree_on_the_sign": "yes"}, "the tetragonal phase's mean static permittivity": {"r²SCAN+rVV10": -23.1, "r²SCAN": -84.9, "PBEsol": -25.3, "LDA": -13.2, "HSE06": 28.7, "methods_agree_on_the_sign": "no"}, "the monoclinic phase's mean static permittivity": {"r²SCAN+rVV10": -0.3, "r²SCAN": -0.2, "PBEsol": -0.3, "LDA": -0.4, "HSE06": -0.3, "methods_agree_on_the_sign": "too close to tell"}}, "r²SCAN+rVV10_structure_of_the_polar_phase": {"cell_A": [[10.477, 0.0, 0.0], [0.0, 10.058, 0.0], [0.0, 0.0, 10.134]], "fractional_positions": {"Lu": "0.9863 0.9944 0.9982; 0.7698 0.4806 0.7424", "Hf": "0.9839 0.9908 0.5020; 0.0167 0.7566 0.7511; 0.0183 0.7589 0.2500; 0.9831 0.4910 0.9995; 0.9842 0.4910 0.4975; 0.0168 0.2573 0.7508; 0.0174 0.2598 0.2494; 0.7666 0.9878 0.7477; 0.7685 0.9949 0.2540; 0.7407 0.7683 0.0180; 0.7351 0.7590 0.4986; 0.7665 0.4914 0.2505; 0.7346 0.2579 0.0015; 0.7336 0.2559 0.4978; 0.4836 0.9917 0.9972; 0.4826 0.9942 0.4969; 0.4987 0.7645 0.7410; 0.5148 0.7590 0.2490; 0.4861 0.4905 0.0029; 0.4861 0.4882 0.5031; 0.5167 0.2569 0.7511; 0.5159 0.2591 0.2495; 0.2606 0.9930 0.7499; 0.2661 0.9917 0.2482; 0.2333 0.7577 0.9999; 0.2315 0.7580 0.4983; 0.2678 0.4887 0.7509; 0.2679 0.4916 0.2516; 0.2328 0.2613 0.0034; 0.2333 0.2583 0.4997", "O": "0.8586 0.8479 0.8740; 0.8823 0.8513 0.6257; 0.8685 0.8557 0.3777; 0.8793 0.8526 0.1329; 0.9278 0.5946 0.8242; 0.8208 0.5906 0.5588; 0.9359 0.5883 0.3148; 0.8131 0.5890 0.0652; 0.8737 0.3444 0.8777; 0.8852 0.3502 0.6216; 0.8660 0.3555 0.3744; 0.8832 0.3588 0.1266; 0.9321 0.0852 0.8035; 0.8122 0.0839 0.5648; 0.9346 0.0915 0.3221; 0.8125 0.0937 0.0774; 0.6160 0.8616 0.8742; 0.6283 0.8924 0.6254; 0.6154 0.8932 0.3756; 0.6322 0.9014 0.1269; 0.5790 0.6497 0.5901; 0.6842 0.6625 0.3185; 0.5720 0.6595 0.0695; 0.6168 0.3932 0.8763; 0.6290 0.3843 0.6204; 0.6174 0.3962 0.3738; 0.6334 0.3938 0.1261; 0.6798 0.1508 0.8255; 0.5660 0.1564 0.5708; 0.6810 0.1607 0.3206; 0.5626 0.1615 0.0686; 0.3621 0.8566 0.8720; 0.3780 0.8580 0.6199; 0.3654 0.8549 0.3720; 0.3865 0.8557 0.1213; 0.4458 0.5913 0.8236; 0.3241 0.5950 0.5757; 0.4356 0.5919 0.3251; 0.3202 0.5915 0.0728; 0.3685 0.3556 0.8757; 0.3832 0.3544 0.6260; 0.3685 0.3562 0.3770; 0.3824 0.3555 0.1268; 0.4347 0.0843 0.8159; 0.3151 0.0904 0.5692; 0.4339 0.0901 0.3188; 0.3177 0.0884 0.0668; 0.1191 0.8885 0.8705; 0.1318 0.8944 0.6230; 0.1166 0.8954 0.3752; 0.1386 0.8895 0.1278; 0.1859 0.6558 0.8198; 0.0691 0.6580 0.5707; 0.1839 0.6588 0.3218; 0.0654 0.6613 0.0684; 0.1190 0.3961 0.8758; 0.1351 0.3953 0.6261; 0.1184 0.3946 0.3753; 0.1343 0.4016 0.1265; 0.1826 0.1597 0.8235; 0.0671 0.1605 0.5685; 0.1856 0.1609 0.3193; 0.0705 0.1697 0.0744"}}, "notes_on_the_results": {"doubts": ["In r²SCAN the tetragonal cell has distorted with the cell's own period, and only 50% of the Hf and Zr that could have eight bonds keep them. That can halve its permittivity. The other methods are in a less distorted form.", "The methods disagree widely on the tetragonal phase's mean static permittivity: from 37.2 to 110.0."]}, "run_times": ["one phase's search with PET-MAD, and its r²SCAN+rVV10 relaxations in our DFT code, 6 runs (95 atoms): 421 to 2,477 s each on 8 vCPUs (AMD EPYC).", "r²SCAN+rVV10 relaxations and responses to fields and strains, for 3 phases, in our DFT code (95 atoms): 4,746 s on 16 vCPUs (Intel Xeon).", "the phases relaxed again in r²SCAN, in our DFT code, with steps from PET-MAD (95 atoms): 300 s on 8 vCPUs (AMD EPYC).", "r²SCAN relaxations and responses to fields and strains, for 3 phases, in our DFT code (95 atoms): 2,623 s on 16 vCPUs (AMD EPYC).", "the phases relaxed again in PBEsol, in our DFT code, with steps from PET-MAD (95 atoms): 193 s on 8 vCPUs (AMD EPYC).", "PBEsol relaxations and responses to fields and strains, for 3 phases, in our DFT code (95 atoms): 3,724 s on 16 vCPUs (Intel Xeon).", "the phases relaxed again in LDA, in our DFT code, with steps from PET-MAD (95 atoms): 227 s on 8 vCPUs (AMD EPYC).", "LDA relaxations and responses to fields and strains, for 3 phases, in our DFT code (95 atoms): 1,145 s on 16 vCPUs (AMD EPYC).", "HSE06 relaxations and responses to fields and strains, for 3 phases, in our DFT code (95 atoms): 569 s on one H200."]}